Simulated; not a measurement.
{"formula": "Na2MgPb", "space_group": "P6_3/mmc", "property": "surface energy and work function", "of": {"face": "(1 0 -1 1)", "termination": "Na, with NaMg at 0.67 Å beneath it as cut"}, "method": {"name": "r²SCAN on a slab", "program": "dft", "known_error": "In our r²SCAN tests, work functions were 0.2 eV too low on average and up to 0.7 (37 faces of 16 crystals), and five elements' mean surface energies within 21% of measurement; compounds' are untested."}, "notes": ["The surface stress is rough: in our test on one face of a metal, it went from 0.8 to 1.9 N/m with the mesh and the thickness.", "The cut breaks 10.7 Na–Mg (3.41 Å), 10.7 Na–Pb (3.41 Å), 8.9 Na–Na (3.36 to 3.44 Å) and 3.6 Mg–Pb (2.94 Å) bonds per nm², for the two new faces together.", "The slab is bare and stoichiometric. A learned potential (PET-OMat) chose its cut and starting positions, from which r²SCAN relaxed it. A reconstruction may have been missed, and no other thickness was tried.", "The values leave out spin–orbit coupling."], "caution": "The crystal's structure or ground state is in some doubt; see the notes after the results.", "structure": {"cell": {"a": 5.094, "c": 10.13}, "sites": [["Na", "4f", "1/3", "2/3", 0.5803], ["Mg", "2b", 0, 0, 0.25], ["Pb", "2c", "1/3", "2/3", 0.25]], "relaxed_in": "r²SCAN", "starting_structure": "a measured one from the Crystallography Open Database", "slab": {"atoms": 24, "thickness_A": 12.1, "surface_cell": {"a": 5.09, "b": 11.34, "gamma": 77.0}}}, "values": {"surface_energy_J_per_m2": 0.52, "work_function_eV": 2.69, "tensile_surface_stress_averaged_over_directions_N_per_m": 0.3, "outer_atoms_move_out_from_slab_middle_A": {"Na": -0.14}}, "ground_state": {"method": "r²SCAN", "program": "dft", "energy_above_hull_meV_per_atom": 0, "magnetic_order": "none"}, "notes_on_the_results": {"notes": ["The remaining notes are on the crystal's structure and ground state.", "An estimate puts this formula's other structure higher. It rests on a stored DFT result in the DFT code's r²SCAN+rVV10, shifted by a fit to the scale of the DFT code's r²SCAN. Only the shift depends on a structure that a learned potential relaxed.", "The ground state's bands, in r²SCAN, touch or overlap only slightly, and that functional can close a real gap."]}, "run_times": {"this_property": ["The learned potential PET-OMat, first guess at the structure, which DFT may not use (8 atoms): 9 s on 4 vCPUs (AMD EPYC).", "The learned potential PET-OMat, screening and relaxations of candidate slabs, 3 runs (at most 112 atoms): from 46 s (1 face) to 4.7 min (13 faces) on 16 vCPUs (AMD EPYC), summing to 6.4 min.", "r²SCAN relaxation in a fixed cell, 3 runs (cell with vacuum): from 8 s (16 atoms, 64 k-points, 3 steps) to 47 s (24 atoms, 32 k-points, 5 steps) on 16 vCPUs (AMD EPYC), summing to 89 s.", "r²SCAN single point, 3 runs (cell with vacuum): from 10 s (16 atoms, 121 k-points) to 37 s (24 atoms, 55 k-points) on 16 vCPUs (AMD EPYC), summing to 74 s.", "r²SCAN single point, 3 runs (8 atoms): from 10 s (847 k-points) to 56 s (935 k-points) on 4 vCPUs (AMD EPYC), summing to 2.0 min.", "Together these used 2.6 vCPU-hours.", "These runs were for 3 cuts of its faces together."]}}